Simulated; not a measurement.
{"formula": "Cs3BaSr2Cl9", "space_group": "P-3m1", "property": "electric field gradients and quadrupole couplings", "method": {"name": "r²SCAN+rVV10", "program": "dft", "known_error": "In our tests on 74 crystals, 83 quadrupole couplings of various elements lay typically 10% from the measured ones, and within 25% four times in five, though small ones can be far off."}, "notes": ["The gradients are for atoms at rest. Vzz is the tensor's principal value of largest size. A coupling is the size of eQVzz/h, for the isotope's tabulated quadrupole moment Q (Stone, IAEA, INDC(NDS)-0833, 2021). A site's number counts its element's sites in the structure's order.", "The remaining notes are on the crystal's structure and ground state.", "The gap of a halide in r²SCAN+rVV10 is typically 25 to 35% too narrow, by our tests."], "values": {"sites": {"Cs1": {"Vzz_1e21_V_per_m2": -1.62, "asymmetry": 0.0, "isotope": "133Cs", "quadrupole_coupling_size_MHz": 0.134, "highest_NQR_line_MHz": 0.029}, "Cs2": {"Vzz_1e21_V_per_m2": 1.19, "asymmetry": 0.0, "isotope": "133Cs", "quadrupole_coupling_size_MHz": 0.099, "highest_NQR_line_MHz": 0.021}, "Ba": {"Vzz_1e21_V_per_m2": -8.18, "asymmetry": 0.0, "isotope": "137Ba", "quadrupole_coupling_size_MHz": 46.7, "highest_NQR_line_MHz": 23.4}, "Sr": {"Vzz_1e21_V_per_m2": 0.58, "asymmetry": 0.0, "isotope": "87Sr", "quadrupole_coupling_size_MHz": 4.29, "highest_NQR_line_MHz": 0.714}, "Cl1": {"Vzz_1e21_V_per_m2": 1.36, "asymmetry": 0.39, "Vzz_axis": "towards a neighbouring Sr", "isotope": "35Cl", "quadrupole_coupling_size_MHz": 2.68, "highest_NQR_line_MHz": 1.37}, "Cl2": {"Vzz_1e21_V_per_m2": -0.92, "asymmetry": 0.65, "Vzz_axis": "at 68° to its shortest bond (to Sr)", "isotope": "35Cl", "quadrupole_coupling_size_MHz": 1.82, "highest_NQR_line_MHz": 0.97}}}, "structure": {"cell": {"a": 7.981, "c": 10.267}, "sites": [["Cs", "1a", 0, 0, 0], ["Cs", "2d", "1/3", "2/3", 0.2846], ["Ba", "1b", 0, 0, 0.5], ["Sr", "2d", "1/3", "2/3", 0.8375], ["Cl", "3e", 0.5, 0, 0], ["Cl", "6i", 0.164, 0.836, 0.6883]], "relaxed_in": "r²SCAN+rVV10", "starting_structure": "a calculated one from the Alexandria database"}, "ground_state": {"method": "r²SCAN+rVV10", "program": "dft", "energy_above_hull_meV_per_atom": 68, "magnetic_order": "none"}, "notes_on_the_results": {"notes": ["By Löwdin's projections, Cl1's p orbital along the axis of Vzz holds 1.82 electrons, and the two across it 1.85 each on average; Cl2's p orbital along the axis of Vzz holds 1.86 electrons, and the two across it 1.83 each on average. These counts move charge from anions to cations, so they compare only between sites with like neighbours, and to about 0.03 electron. In our tests an imbalance of under 0.2 electron followed the gradient poorly."]}, "run_times": {"this_property": ["r²SCAN+rVV10 single point with electric field gradients (15 atoms, 100 k-points): 6 s on 16 vCPUs (AMD EPYC).", "r²SCAN+rVV10 single point (15 atoms, 100 k-points): 19 s on 16 vCPUs (Intel Xeon).", "Together these used 6.7 vCPU-minutes."]}}